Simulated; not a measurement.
{"formula": "AgAuTe2Se2", "space_group": "P2/c", "property": "plasma frequency and Fermi velocity", "method": {"name": "r²SCAN+rVV10", "program": "The DFT code and BoltzTraP2 26.3.1", "known_error": "In our tests on 28 metals, its plasma frequencies missed the measured ones by 13% in the median and were mostly too high, most of all in the magnets Fe and FeSn, at 1.7 and 2.6 times the measured."}, "notes": ["BoltzTraP2 interpolated the bands from 1424 irreducible k-points. The sums over the Fermi surface are at 300 K, without spin–orbit coupling. The plasma frequency is Drude's, unscreened. All electrons are taken to have one mean free path λ, which isn't calculated. Correlations that make electrons heavier are left out.", "The remaining notes are on the crystal's structure and ground state.", "r²SCAN+rVV10 puts Cu's and Ag's filled d levels too high, so such a compound's gap is typically 0.6 to 1.1 eV too narrow, and can close."], "caution": "Some of these results are doubtful; see the notes after them.", "values": {"plasma_frequency_eV": 0.83, "rms_fermi_velocity_1e5_m_per_s": 3.74, "resistivity_times_mean_free_path_1e-16_ohm_m2": 279, "lowest_plasma_frequency_eV": 0.7, "highest_plasma_frequency_eV": 0.96, "resistivity_times_mean_free_path_along_best_axis_1e-16_ohm_m2": 216, "resistivity_times_mean_free_path_along_worst_axis_1e-16_ohm_m2": 359}, "structure": {"cell": {"a": 8.644, "b": 4.363, "c": 9.745, "beta": 122.68}, "sites": [["Ag", "2e", 0, -0.017, 0.25], ["Au", "2b", 0.5, 0.5, 0], ["Te", "4g", 0.3008, 0.0985, 0.5528], ["Se", "4g", 0.2153, 0.4516, 0.7176]], "relaxed_in": "r²SCAN+rVV10", "starting_structure": "a calculated one, made by putting other elements into a structure from the Materials Project or the Crystallography Open Database and relaxing it with the learned potential PET-OMat"}, "ground_state": {"method": "r²SCAN+rVV10", "program": "dft", "energy_above_hull_meV_per_atom": 32, "magnetic_order": "none"}, "notes_on_the_results": {"notes": ["The plasma frequency is 0.96 eV at 8° from the normal to the bc plane, 0.81 at 8° from c and 0.70 along b, with a root mean square of 0.83. On their own k-mesh, these sums have 0.048 states per eV and atom at the Fermi level.", "The resistivity times λ is 216 × 10⁻¹⁶ Ω m² at 5° from the normal to the bc plane, 301 at 5° from c and 359 along b, with a harmonic mean of 279.", "In this method it has few carriers, whose number rests on a slight overlap of the bands, so these figures are only rough."]}, "run_times": {"this_property": ["r²SCAN+rVV10 single point with band energies, 8 runs (12 atoms, 144 k-points): from 18 s (bands at 80 k-points) to 43 s (bands at 712 k-points) on 16 vCPUs, summing to 4.4 min.", "BoltzTraP2, band interpolation and Boltzmann transport, 4 runs (12 atoms, 4 bands): from 3 s (80 irreducible k-points) to 9 s (1,424 irreducible k-points) on 4 vCPUs (AMD EPYC), summing to 18 s.", "Together these used 71 vCPU-minutes."]}}